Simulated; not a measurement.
{"formula": "Na2ZnSiO4", "space_group": "Pc", "property": "dielectric response", "method": {"name": "r²SCAN perturbation theory, at 0 K", "program": "dft", "known_error": "In our tests against measurements, in r²SCAN, electronic permittivities of main-group and closed-shell compounds were typically 4% too high (65 crystals), and static ones under 20 were 4% off (85, mostly measured at room temperature)."}, "notes": ["The indices and the reflectance, at normal incidence, hold well below the gap and above the vibrations, and the polarisability is by Clausius and Mossotti's relation. A single permittivity is a mean over directions, and the single index and the reflectance follow from the mean electronic permittivity. The principal indices are listed lowest first, and the birefringence is their spread.", "Tensors have x along a and y in the plane of a and b, and a Born tensor is that of the atom at its site's listed position, with a row for each direction of the field. An element's sites are numbered in the structure's order.", "The listed frequencies are harmonic, at Γ and transverse, with each degenerate set given once. Stability away from Γ wasn't calculated.", "The static permittivity is for a cell that keeps its shape, so it leaves out any part from a piezoelectric strain.", "The remaining notes are on the crystal's structure and ground state.", "The gap in r²SCAN is typically 20 to 30% too narrow, by our tests."], "values": {"static_permittivity": 5.81, "electronic_permittivity": 2.63, "ionic_permittivity": 3.18, "refractive_index": 1.62, "principal_refractive_indices": [1.612, 1.625, 1.633], "birefringence": 0.021, "reflectance_below_the_gap": 0.056, "electronic_polarisability_Å3_per_formula_unit": 8.39, "static_permittivity_tensor": [[6.32, 0, 0.04], [0, 5.95, 0], [0.04, 0, 5.16]], "electronic_permittivity_tensor": [[2.64, 0, 0], [0, 2.67, 0], [0, 0, 2.6]], "born_charges_e": [{"site": "Na1", "mean": 1.03, "tensor": [[1.05, -0.01, 0.01], [0, 1.03, 0], [0.01, 0.02, 1.02]]}, {"site": "Na2", "mean": 1.07, "tensor": [[1.09, 0.01, -0.02], [0.01, 1.04, -0.02], [0, 0.01, 1.08]]}, {"site": "Zn", "mean": 1.99, "tensor": [[1.99, 0.05, -0.12], [-0.03, 2.04, 0.08], [0.11, -0.13, 1.92]]}, {"site": "Si", "mean": 2.89, "tensor": [[2.88, -0.11, 0.32], [0.08, 2.93, 0.32], [-0.33, -0.27, 2.86]]}, {"site": "O1", "mean": -1.74, "tensor": [[-1.97, 0.21, -0.58], [0.14, -1.37, 0.17], [-0.45, 0.31, -1.88]]}, {"site": "O2", "mean": -1.74, "tensor": [[-2.36, -0.12, 0.31], [-0.13, -1.27, 0.04], [0.44, 0.18, -1.59]]}, {"site": "O3", "mean": -1.74, "tensor": [[-1.35, 0.05, 0.13], [0.04, -2.03, -0.6], [0.2, -0.5, -1.85]]}, {"site": "O4", "mean": -1.76, "tensor": [[-1.33, 0.11, -0.06], [0.17, -2.37, -0.3], [0.02, -0.47, -1.57]]}], "infrared_active_frequencies_cm-1": [100, 105, 121, 148, 153, 165, 173, 174, 184, 185, 194, 201, 209, 215, 226, 250, 253, 255, 264, 266, 289, 300, 309, 333, 335, 357, 365, 384, 394, 464, 467, 510, 512, 540, 544, 556, 583, 847, 851, 872, 885, 887, 894, 902, 959], "permittivity_that_each_adds": [0.0, 0.03, 0.0, 0.0, 0.01, 0.0, 0.0, 0.02, 0.01, 0.02, 0.18, 0.01, 0.02, 0.18, 0.05, 0.51, 0.16, 0.07, 0.11, 0.39, 0.01, 0.32, 0.03, 0.16, 0.01, 0.05, 0.0, 0.0, 0.0, 0.06, 0.02, 0.02, 0.01, 0.08, 0.03, 0.11, 0.0, 0.0, 0.01, 0.04, 0.16, 0.12, 0.16, 0.0, 0.01], "other_optical_frequencies_cm-1": [], "highest_polar_longitudinal_frequency_cm-1": 988}, "structure": {"cell": {"a": 5.234, "b": 5.447, "c": 8.751, "beta": 126.93}, "sites": [["Na", "2a", 0, 0.1836, 0], ["Na", "2a", 0.2597, 0.3223, 0.7552], ["Zn", "2a", 0.496, 0.188, 0.5058], ["Si", "2a", 0.7392, 0.3128, 0.2532], ["O", "2a", 0.0711, 0.2092, 0.4471], ["O", "2a", 0.4563, 0.2896, 0.28], ["O", "2a", 0.6291, 0.1584, 0.0613], ["O", "2a", 0.7904, 0.3976, 0.7258]], "relaxed_in": "r²SCAN", "starting_structure": "a measured one from the Crystallography Open Database"}, "ground_state": {"method": "r²SCAN", "program": "dft", "energy_above_hull_meV_per_atom": 0, "magnetic_order": "none"}, "notes_on_the_results": {"notes": ["Of the 3.18 that the ions add to the mean permittivity, 0.51 comes from the vibration at 250 cm⁻¹ (kinetic energy 45% Na, 37% O and 13% Zn), 0.39 from that at 266 cm⁻¹ (40% O, 35% Na, 13% Zn and 12% Si) and 0.32 from that at 300 cm⁻¹ (48% O, 18% Zn, 18% Na and 16% Si). The lowest vibration that adds 0.1 or more is at 194 cm⁻¹ (76% Na, 11% O and 11% Zn), and adds 0.18. The polar vibrations' mean frequency, weighted by what each adds and taken over inverse squares, is 289 cm⁻¹. That leaves out those under 194 cm⁻¹, which together add only 0.10.", "The lowest optical vibration's kinetic energy is 47% Zn, 30% O and 19% Na, and the highest one's 60% O and 40% Si."]}, "run_times": {"this_property": ["r²SCAN DFPT Γ-point phonons, permittivity and Born charges with their ground state (16 atoms, 54 k-points, further k-points of its own for the field's response): 25 s on 16 vCPUs (AMD EPYC)."]}}